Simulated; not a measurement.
{"formula": "CsSiB3O7", "space_group": "Pna2_1", "property": "band gap under pressure", "method": {"name": "r²SCAN, from cells of slightly less and more volume with the shape and atoms relaxed, at 0 K", "program": "dft", "known_error": "In our tests of r²SCAN on nine mostly stiff crystals without moments, the gap's dE/d ln V was on average 1.0 eV from the measured one and its dE/dP 7 meV per GPa, though a soft crystal's error per GPa can be many times that."}, "notes": ["The remaining notes are on the crystal's structure and ground state.", "The gap in r²SCAN is typically 20 to 30% too narrow, by our tests."], "values": {"gap_slope_with_pressure_meV_per_GPa": 227, "gap_slope_with_log_volume_eV": -5.72, "least_direct_gap_slope_with_log_volume_eV": -5.72, "hydrostatic_bulk_modulus_GPa": 25.2}, "structure": {"cell": {"a": 9.286, "b": 10.051, "c": 6.953}, "sites": [["Cs", "4a", 0.0094, 0.181, 0], ["Si", "4a", 0.2347, 0.3874, 0.4859], ["B", "4a", 0.0423, 0.7084, 0.9571], ["B", "4a", 0.1608, 0.5527, 0.1867], ["B", "4a", 0.178, 0.5068, 0.8496], ["O", "4a", 0.0811, 0.6615, 0.151], ["O", "4a", 0.0953, 0.6127, 0.8083], ["O", "4a", 0.1073, 0.8385, 0.9222], ["O", "4a", 0.1133, 0.2777, 0.441], ["O", "4a", 0.2009, 0.5272, 0.3727], ["O", "4a", 0.2073, 0.47, 0.0395], ["O", "4a", 0.2407, 0.4266, 0.7144]], "relaxed_in": "r²SCAN", "starting_structure": "a measured one from the Crystallography Open Database"}, "ground_state": {"method": "r²SCAN", "program": "dft", "energy_above_hull_meV_per_atom": 0, "band_gap_eV": 6.22, "magnetic_order": "none"}, "notes_on_the_results": {"notes": ["With 2% less and more volume (steps of 0.02 in ln V), and the shape and atoms relaxed, the pressure changes by +0.56 and −0.45 GPa, which is a bulk modulus of 25.2 GPa. Each 1% of volume changes a by 0.13%, b by 0.80% and c by 0.07%.", "The r²SCAN gap changes by +115 meV when squeezed and by −114 meV when stretched, so dE/d ln V is −5.72 eV and dE/dP is 227.1 meV per GPa.", "The gap stays direct, so the least direct gap has nearly the same slope."]}, "run_times": {"this_property": ["r²SCAN relaxation in a fixed cell, 8 runs (48 atoms, 72 k-points): from 34 s (2 steps) to 87 s (5 steps) on 16 vCPUs (AMD EPYC), summing to 8.6 min.", "r²SCAN single point with band energies, 3 runs (48 atoms, 16 k-points, bands at 33 k-points): 25 to 29 s each on 16 vCPUs (AMD EPYC), summing to 79 s.", "Together these used 2.6 vCPU-hours."]}}